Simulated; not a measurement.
{"formula": "Ce3TiSb5", "space_group": "P6_3/mcm", "property": "Mössbauer parameters", "of": {"nucleus": "121Sb"}, "method": {"name": "r²SCAN+rVV10", "program": "dft", "known_error": "In our tests its isomer shifts missed 16 measured ones by 0.5 mm/s on average, and its quadrupole couplings missed 83 measured ones of various elements, three of them Sb's, by 10% in the median."}, "notes": ["The parameters are for atoms at rest. Velocities are for the γ ray of 37.13 keV. The coupling is eQVzz, for the ground level's tabulated quadrupole moment Q of −543 mb (Stone, IAEA, INDC(NDS)-0833, 2021). A site's number counts its element's sites in the structure's order.", "The hyperfine field rests on the calculated magnetic order, leaves out its orbital and dipolar parts, and isn't given as a value. At Sb in Pd₂MnSb it was 15% too large (Phys. Rev. C 13, OSTI 7362589).", "The isomer shift is against InSb, from the density at the nucleus by a straight line that is fitted to the measured shifts of 16 sites. In our tests that line put InSb itself at +0.47 mm/s, and not at zero. How well it ranks similar crystals hasn't been tested.", "Spin–orbit coupling is left out, which can move the gradients at and beside Ce and Sb. In our tests it moved some heavy elements' by next to nothing, and Bi's in Bi₂Se₃ by over half.", "The gradients are those of the magnetic state, whose order, uneven filling of the orbitals or slight distortion can give a site a gradient or an asymmetry that the structure's symmetry forbids.", "The remaining notes are on the crystal's structure and ground state.", "r²SCAN leaves the 4f electron of trivalent Ce at the Fermi level, which can make an insulator a metal. A partly filled 4f shell has several states in r²SCAN, and a calculation can end in one that is up to 0.1 eV per atom above the lowest.", "r²SCAN+rVV10 can give a metal moments that are too large, or that the real one lacks, and can choose the wrong order."], "caution": "Some of these results are doubtful; see the notes after them.", "values": {"sites": {"Sb1": {"isomer_shift_mm_per_s": -0.04, "quadrupole_coupling_mm_per_s": -13.79, "Vzz_1e21_V_per_m2": 31.5, "asymmetry": 0, "Vzz_axis": "along c (towards a neighbouring Sb)", "contact_hyperfine_field_T": null}, "Sb2": {"isomer_shift_mm_per_s": 0.6, "quadrupole_coupling_mm_per_s": -2.85, "Vzz_1e21_V_per_m2": 6.49, "asymmetry": 0.28, "Vzz_axis": "along c", "contact_hyperfine_field_T": null}}, "mean_isomer_shift_mm_per_s": 0.35}, "structure": {"cell": {"a": 9.429, "c": 6.217}, "sites": [["Ce", "6g", 0.3833, 0, 0.25], ["Ti", "2b", 0, 0, 0], ["Sb", "4d", "1/3", "2/3", 0], ["Sb", "6g", 0.7479, 0, 0.25]], "relaxed_in": "r²SCAN+rVV10", "starting_structure": "a measured one from the Crystallography Open Database"}, "ground_state": {"method": "r²SCAN+rVV10", "program": "dft", "energy_above_hull_meV_per_atom": 0, "magnetic_order": "ferromagnetic", "kind_of_order_is_decided_in_this_method": false}, "notes_on_the_results": {"notes": ["At Sb1, a coarser mesh of k-points changes the quadrupole coupling by 0.73 mm/s.", "At Sb1 the calculation gives a contact hyperfine field of −7.1 T, counted as positive along the crystal's net spin moment.", "At Sb2 the calculation gives a contact hyperfine field of −8.0 T, counted as positive along the crystal's net spin moment.", "By Löwdin's projections, Sb1's valence shell holds 1.59 s and 3.54 p electrons, of which the p orbital along the axis of Vzz holds 0.97 electrons, and the two across it 1.29 each on average; Sb2's valence shell holds 1.57 s and 3.67 p electrons, of which the p orbital along the axis of Vzz holds 1.20 electrons, and the two across it 1.24 each on average. These counts move charge from anions to cations, so they compare only between sites with like neighbours, and to about 0.03 electron. In our tests such counts followed large changes of a gradient, but not always those of about 10%. In a few test crystals an s electron was worth about −19 mm/s of shift, and a p electron +1.", "The remaining notes are on the crystal's structure and ground state.", "The magnetic order is undecided, since the lowest states are too close to rank with confidence."]}, "run_times": {"this_property": ["r²SCAN+rVV10 single point with electric field gradients, 2 runs (18 atoms, spin-polarised): 2.0 min (216 k-points) and 3.9 min (490 k-points) on 16 vCPUs (AMD EPYC).", "r²SCAN+rVV10 single point (18 atoms, 288 k-points, spin-polarised): 3.0 min on 16 vCPUs (AMD EPYC).", "Together these used 2.4 vCPU-hours."]}}